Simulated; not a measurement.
{"formula": "GaAl2P3", "space_group": "Cc", "property": "point defect", "of": {"defect": "Si on Al's site", "site": ["Al", "4a", 0.4996, 0.0834, 0.5]}, "method": {"name": "DD-RSH-CAM supercell at one k-point, with the atoms held where r²SCAN left them after a search in PBEsol, and corrected for its size", "program": "VASP 6.6.1, with our DFT code for the band gap and the permittivities, and pydefect 0.10.1 for the correction", "known_error": "Seventeen donors' levels were 0.19 eV from measured ones on average, but the six deeper than 0.1 eV were 0.4 off and the worst 1.7."}, "notes": ["Only the nearest neighbours are listed, so longer bonds may be left out.", "A shallow level's depth isn't the hybrid's own, since the model takes its mass and permittivity from the study in r²SCAN.", "The remaining notes are on the crystal's structure and ground state.", "The gap in r²SCAN is typically 20 to 30% too narrow, by our tests."], "caution": "Some of these results are doubtful; see the notes after them.", "values": {"host_band_gap_eV": 2.44, "stable_charges": [1, 0], "transition_levels": [{"charges": "+1/0", "above_valence_band_eV": 2.39, "below_conduction_band_eV": 0.05, "kind": "shallow donor"}]}, "structure": {"cell": {"a": 6.702, "b": 11.606, "c": 6.701, "beta": 109.48}, "sites": [["Ga", "4a", 0, 0.083, 0], ["Al", "4a", 0.0002, 0.2499, 0.5001], ["Al", "4a", 0.4996, 0.0834, 0.5], ["P", "4a", 0.3749, 0.4168, 0.1252], ["P", "4a", 0.3752, 0.2503, 0.6251], ["P", "4a", 0.3749, 0.0834, 0.125]], "relaxed_in": "r²SCAN", "starting_structure": "a calculated one from the Alexandria database"}, "ground_state": {"method": "r²SCAN", "program": "our DFT code", "energy_above_hull_meV_per_atom": 3, "magnetic_order": "none"}, "notes_on_the_results": {"notes": ["Charges from +1 to −1 were calculated, in a supercell of 48 atoms whose images lie 10.2 Å apart. There, at one mean-value k-point, away from Γ, VASP relaxed 13 defect structures with PBEsol, and then, with r²SCAN, the best at each charge that the defect held. A relaxation stops, often at its first step in the second functional, once it is predicted to gain under 4 meV more in the first or 8 meV in the second, and that gain is counted. One that runs out of steps may have up to 50 meV left. The size correction (after Kumagai and Oba) uses a static permittivity of 10.1. Of two sites it is on the one that is lowest at a charge of +1, by 0.00 eV in PBEsol. Its other charges were started only there, and on another site its levels may differ.", "VASP then ran DD-RSH-CAM on two of the defect's structures and on the perfect cell, with the atoms held. Those are the states that were stable in r²SCAN or might become so, and the hybrid hasn't tested any other charge. The valence-band top is the perfect cell's highest level, moved by r²SCAN's step from its k-point to the true top, and the gap of 2.4 eV is DD-RSH-CAM's by our DFT code. DD-RSH-CAM's share of exact exchange falls from 100% at short range to 13% at long range, which is the inverse of the crystal's electronic permittivity, and is half way between at 0.4 Å.", "As the Fermi level rises through the gap, the defect's charge goes from +1 to 0. (+1/0) is shallow: no deeper state of its electron was found, and a hydrogen-like model with a calculated band mass of 0.35 free-electron masses binds it by roughly 0.047 eV. No negative state was found to be stable in the gap.", "Counting from the valence-band top, the study from r²SCAN's energies, in HSE06's gap of 2.3 eV, has (+1/0) shallow, about 0.047 eV from the conduction-band bottom by a hydrogen-like model.", "At a charge of +1, it has 4 P at 2.29 Å, where Al had 4 P at 2.37 Å.", "In DD-RSH-CAM some of the charge is in a band at a charge of 0, so that state is left out.", "These further numbers aren't settled. A state at a charge of 0 isn't counted, since some of the charge is in a band. If it is counted, then by DD-RSH-CAM's own states, at +1 and 0, (+1/0) lies 0.07 eV below the conduction-band bottom. The energy of so spread an electron depends on the cell. At its one k-point, the perfect crystal's lowest empty level lies 0.46 eV above the conduction-band bottom, and the electron gains up to 0.23 eV by exchange with itself."]}, "run_times": {"this_property": ["Our DFT code, r²SCAN DFPT permittivity and Born charges with their ground state (12 atoms, 4×4×4 k-mesh, 6×6×6 k-mesh for the density and further k-points of its own for the field's response): 3.5 min on 4 vCPUs (Intel Xeon 6975P-C).", "Our DFT code, RPA@r²SCAN dielectric matrix at one q-point with its ground state (12 atoms, 3 k-points, 1,025 empty bands, 150 eV screening cutoff): 34 s on 16 vCPUs (AMD EPYC).", "Our DFT code, DD-RSH-CAM single point (12 atoms, 36 k-points): 63 s on 16 vCPUs (AMD EPYC).", "Our DFT code, DD-RSH-CAM's screened stand-in single point with band energies (12 atoms, 36 k-points, bands at 2 k-points): 1.9 min on 16 vCPUs (AMD EPYC).", "Our DFT code, r²SCAN single point (12 atoms, 36 k-points): 8 s on 4 vCPUs (AMD EPYC).", "Our DFT code, HSE06 single point with band energies (12 atoms, 36 k-points, bands at 2 k-points): 63 s on 16 vCPUs (AMD EPYC).", "Our DFT code, r²SCAN single point with band energies (12 atoms, 84 k-points, bands at 4 k-points): 11 s on 4 vCPUs (AMD EPYC).", "Our DFT code, r²SCAN DFPT Γ-point phonons, permittivity and Born charges with their ground state (12 atoms, 4×4×4 k-mesh, 6×6×6 k-mesh for the density and further k-points of its own for the field's response): 83 s on 16 vCPUs (AMD EPYC).", "pydefect, finite-size charge corrections, 13 runs: 1 to 3 s each on 4 vCPUs, summing to 26 s.", "Its runs, timed or not, include those on the perfect crystal, and the semilocal search for the defect's structures."]}}